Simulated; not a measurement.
{"formula": "C28H28Br2N2O12", "space_group": "P-1", "property": "refractive index and optical absorption", "method": {"name": "r²SCAN+rVV10 by independent particles, moved to HSE06's gap, without excitons, local fields, phonons or spin–orbit coupling", "program": "dft", "known_error": "In our tests on three crystals of molecules or rare-gas atoms the refractive index was 6 to 9% too high, partly because their relaxed cells are denser than the measured ones."}, "notes": ["Local fields, which are strong in a molecule or a molecular ion, would lower the index most along its bonds, and can halve the birefringence, though they hardly changed a carbonate's.", "The onsets rest on HSE06's gap, which is too narrow in such crystals, and leave out excitons, which lower a real edge and so take back much of that error, or reverse it. In our two tests, that gap lay 0.3 and 0.4 eV above the measured edge of absorption.", "Coordinates of k are in the reciprocal axes of the conventional cell.", "The remaining notes are on the crystal's structure and ground state.", "In a crystal of molecules, the gap in r²SCAN+rVV10 was typically 35 to 45% narrower than by G₀W₀ in our tests."], "values": {"refractive_index_at_long_wavelengths": 1.82, "electronic_permittivity": 3.31, "refractive_index_at_589_nm": 1.9, "refractive_index_at_589_nm_by_polarisation": {"at 7° from a": 1.57, "nearly perpendicular to the ac plane": 1.91, "at 13° from c": 2.18}, "birefringence_at_long_wavelengths": 0.491, "birefringence_at_589_nm": 0.617, "abbe_number": 10, "onset_of_direct_absorption_at_1_per_μm_eV": 3.16, "onset_above_band_gap_eV": 0.08, "onset_of_direct_absorption_at_10_per_μm_eV": 3.16, "direct_absorption_at_589_nm_per_μm": 0, "efficiency_of_an_ideal_solar_cell_0.5_μm_thick_by_direct_absorption_percent": 2.9}, "structure": {"cell": {"a": 6.655, "b": 8.31, "c": 13.493, "alpha": 73.98, "beta": 85.97, "gamma": 76.23}, "sites": [["C", "2i", -0.027, 0.3319, 0.1988], ["C", "2i", 0.0491, 0.7051, 0.696], ["C", "2i", 0.048, 0.4462, 0.9719], ["C", "2i", 0.0739, 0.4963, 0.8607], ["C", "2i", 0.1464, 0.3676, 0.8096], ["C", "2i", 0.1652, 0.4117, 0.7038], ["C", "2i", 0.2296, 0.7794, 0.3797], ["C", "2i", 0.2904, 0.8103, 0.193], ["C", "2i", 0.2982, 0.6998, 0.292], ["C", "2i", 0.3181, 0.8746, 0.0028], ["C", "2i", 0.3356, 0.7488, 0.1062], ["C", "2i", 0.3593, 0.5228, 0.3025], ["C", "2i", 0.3958, 0.5717, 0.1194], ["C", "2i", 0.4106, 0.4589, 0.217], ["H", "2i", -0.0184, 0.1657, 0.3545], ["H", "2i", 0.0253, 0.2269, 0.1635], ["H", "2i", 0.1103, 0.3108, 0.0084], ["H", "2i", 0.1287, 0.6131, 0.57], ["H", "2i", 0.0964, 0.1138, 0.5432], ["H", "2i", 0.1872, 0.2335, 0.8527], ["H", "2i", 0.2168, 0.3177, 0.6603], ["H", "2i", 0.2453, 0.9479, 0.1832], ["H", "2i", 0.2472, 0.9762, 0.4965], ["H", "2i", 0.316, -0.0161, 0.678], ["H", "2i", 0.3699, 0.8886, 0.8568], ["H", "2i", 0.4285, 0.5199, 0.0536], ["H", "2i", 0.46, 0.3215, 0.227], ["H", "2i", 0.5123, 0.0252, 0.7066], ["O", "2i", 0.1093, 0.7114, 0.4455], ["O", "2i", 0.21, 0.0119, 0.56], ["O", "2i", 0.2556, 0.029, 0.9909], ["O", "2i", 0.2882, 0.9133, 0.3778], ["O", "2i", 0.3764, 0.8016, 0.9264], ["O", "2i", 0.3841, -0.0061, 0.7378], ["N", "2i", 0.1166, 0.5774, 0.6502], ["Br", "2i", 0.3853, 0.3561, 0.4321]], "relaxed_in": "r²SCAN+rVV10", "starting_structure": "a measured one from the Crystallography Open Database"}, "ground_state": {"method": "r²SCAN+rVV10", "program": "dft", "energy_above_hull_meV_per_atom": 202, "magnetic_order": "none"}, "notes_on_the_results": {"notes": ["Every transition is moved up by 0.75 eV, which makes the least direct gap 3.16 eV, as in HSE06. The band gap in HSE06 is 3.08 eV, and without phonons nothing is absorbed between the two.", "The transition across r²SCAN+rVV10's least direct gap, at a point near k = (0.37, 0.2, −0.25), is weak: its Kane energy 2|p|²/m is 0.23 eV, as a mean over polarisations. The first transition at that point whose mean Kane energy is 1 eV or more lies 1.64 eV higher. But absorption is strong just above that gap, so the transition across the least direct gap doesn't describe the edge.", "Some polarisation reaches 1 per μm at 3.16 eV, and each has done so by 3.62 eV. But they don't all reach it at once until 4.64 eV.", "Up to 10 eV, the mean ε₂, smoothed by 0.1 eV, has 8 peaks, of which the lowest in energy and the most prominent are 1.9 at 3.3 eV, 2.4 at 3.8 eV, 3.1 at 4.7 eV and 2.6 at 6.1 eV.", "Sunlight (AM1.5G) offers 1.4 mA/cm² above the band gap of 3.08 eV, of which a film 500 nm thick on a mirror, with no reflection at its front, absorbs 1.1 by direct transitions. With only the radiative loss of a perfect absorber with that gap, a film's efficiency would be 2.9%.", "The remaining notes are on the crystal's structure and ground state.", "Its volume ends 8% smaller than in the measured structure from which it began. The calculation leaves out thermal and zero-point expansion."]}, "run_times": {"this_property": ["HSE06 single point with band energies (72 atoms, 18 k-points, bands at 7 k-points): 69 s on 32 vCPUs (Intel Xeon).", "r²SCAN+rVV10 single point with independent-particle optics (72 atoms, 24 k-points, 12-point k-mesh for the optics, 289 bands, k·p interpolation between the k-points): 76 s on 16 vCPUs (Intel Xeon).", "r²SCAN+rVV10 single point with independent-particle optics (72 atoms, 24 k-points, 1 k-point for the optics, 93 empty bands): 50 s on 16 vCPUs (Intel Xeon).", "Together these used 70 vCPU-minutes."]}}